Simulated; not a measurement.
{"formula": "RhPd4Zn5", "space_group": "P4/mmm", "property": "phonon-limited electrical resistivity", "method": {"name": "Harmonic phonons and their coupling to the electrons by linear response in r²SCAN, without spin–orbit coupling, and then the Boltzmann equation, whose result our own script scales to the converged plasma energy", "program": "dft", "known_error": "In our tests it gave 0.35 to 1.6 times the measured resistivities of 37 compounds, and typically 0.85 times."}, "notes": ["The mesh of phonons stands for a supercell 12 Å wide. The electrons' smearing of 0.4 eV, with which the phonons were calculated, can hide a weak charge-density wave. For the sums over the Fermi surface, the phonons and their coupling were interpolated onto a much denser mesh.", "The resistivity that is given without an axis is the inverse of the conductivity's mean over directions, the mean free path is a mean too, and the plasma energy a root mean square.", "In our tests on 20 superconductors, λ in r²SCAN was typically 1.5 times the value inferred from experiment."], "structure": {"cell": {"a": 3.051, "c": 14.798}, "sites": [["Rh", "1a", 0, 0, 0], ["Pd", "2g", 0, 0, 0.1996], ["Pd", "2g", 0, 0, 0.3998], ["Zn", "1d", 0.5, 0.5, 0.5], ["Zn", "2h", 0.5, 0.5, 0.0958], ["Zn", "2h", 0.5, 0.5, 0.2987]], "relaxed_in": "r²SCAN", "starting_structure": "a calculated one from the Alexandria database"}, "values": {"resistivity_300K_microohm_cm": 6.4, "resistivity_by_axis_300K_microohm_cm": {"a": 6.0, "c": 7.6}, "resistivity_rise_300K_percent_per_K": 0.35, "resistivity_77K_microohm_cm": 1.2, "resistivity_of_8nm_wire_along_best_of_three_axes_300K_microohm_cm": 21, "current_weighted_mean_free_path_300K_nm": 26, "drude_lifetime_300K_fs": 23, "electronic_thermal_conductivity_by_wiedemann_franz_300K_W_per_m_K": 110, "plasma_energy_eV": 5.8, "plasma_energy_by_axis_eV": {"a": 6.2, "c": 5.0}, "root_mean_square_fermi_speed_1e6_m_per_s": 0.84, "states_of_both_spins_at_fermi_level_per_eV_per_atom": 0.25, "electron_phonon_coupling_lambda": 0.2, "transport_electron_phonon_coupling": 0.2, "phonon_energy_below_which_half_of_the_transport_coupling_lies_meV": 12, "phonon_energy_below_which_half_of_the_resistivity_at_77K_lies_meV": 11}, "ground_state": {"method": "r²SCAN", "program": "dft", "energy_above_hull_meV_per_atom": 9, "magnetic_order": "none"}, "notes_on_the_results": {"notes": ["In μΩ cm, the resistivity is 1207 times the transport coupling, λ_tr, over the square of the plasma energy in eV, times 0.97 for how fully 300 K excites the phonons, and times 0.90 for the rest: the current favours the states that scatter least, and the bands change within kT of the Fermi level. The rise with temperature and the value at 77 K are by Ziman's formula, which at 77 K lay 10 to 80% above the full Boltzmann equation in our tests.", "The wire is a square one along a, the best of three directions at right angles, whose walls scatter every electron diffusely. Wires in other directions may differ: in our two tests on cubic metals, they gave up to 7% more in NiAl, and about twice as much in ReO₃.", "The mean free path isn't scaled to the converged plasma energy, and its convergence with the mesh for the Fermi surface wasn't checked. With an eighth of the points on the mesh for the Fermi surface, the resistivity comes out within 1%, and the wire's differs by 2%. The full mesh's density of states is within 3% of the converged one. There were 2 runs, in which the phonons' mesh, the k-points and the Fermi surface's mesh stood for supercells of the following widths. The run at 12, 37 and 98 Å gave this result. At 15, 30 and 118 Å, some phonons came out imaginary between the calculated wavevectors, and λ was 0.19. No larger mesh was tried, by our limits on a calculation's memory and time. Since another run had very soft or imaginary phonons, the crystal may be nearly unstable, and the result is rougher than usual. At q = (0, 0, 0.5), q = (0.5, 0, 0.5) and q = (0.5, 0.5, 0.5) in the reciprocal axes of the cell that is given, where a distortion would double the primitive cell, the phonons are merely interpolated, so an instability there could be missed. Correcting the interpolated phonons on a finer mesh of k-points moves λ by an estimated 27%, so it is rougher than usual."]}, "run_times": {"this_property": ["r²SCAN single point, 2 runs (10 atoms): 9 s (64 k-points) and 30 s (676 k-points) on 4 vCPUs (Intel Xeon).", "r²SCAN relaxation (10 atoms, 288 k-points, 4 steps): 28 s on 4 vCPUs (Intel Xeon).", "r²SCAN DFPT electron–phonon coupling with its ground state, Boltzmann resistivity and Eliashberg equations, 2 runs (10 atoms): 19 min (432 k-points, 16-point q-mesh, 8,192-point fine k- and q-mesh) and 22 min (200 k-points, 25-point q-mesh, 12,800-point fine k- and q-mesh) on 60 vCPUs (Intel Xeon).", "Together these used 41 vCPU-hours."]}}